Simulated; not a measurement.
{"formula": "Sc2Mn2GeSiC", "space_group": "Cm", "property": "Bader charges", "method": {"name": "r²SCAN, with Bader's analysis of the density", "program": "our DFT code", "known_error": "In our tests on over 100 crystals, our DFT code's and VASP's mean charges of an element differed by 0.01 e in the median, and by about 0.3 e at most, in perchlorates, where our DFT code's match a calculation with all the electrons."}, "notes": ["Sites are numbered by element in the order of the structure's list, and are given only where an element's atoms differ by 0.05 e or more.", "A Bader charge is not an oxidation state: in a salt it's usually smaller, and in an alloy it also counts how the atoms share the space.", "Our own script averages the atoms' charges, and gives any maximum of the density on a bond between two like atoms of a non-metal or metalloid to those atoms.", "Electrons between the atoms, as in an electride, count as an atom's unless the density has a maximum there.", "The remaining notes are on the crystal's structure and ground state.", "r²SCAN can give a metal moments that are too large, or that the real one lacks, and can choose the wrong order."], "values": {"mean_charges_e": {"Sc": 1.64, "Mn": 0.34, "Ge": -1.22, "Si": -0.96, "C": -1.78}, "charges_of_unlike_sites_e": {"Mn1": 0.29, "Mn2": 0.4}, "mean_basin_volumes_Å3": {"Sc": 10.9, "Mn": 12.5, "Ge": 22.3, "Si": 20.7, "C": 14.1}}, "structure": {"cell": {"a": 10.533, "b": 3.614, "c": 6.738, "beta": 125.88}, "sites": [["Sc", "2a", 0, 0, 0], ["Sc", "2a", 0.1285, 0, 0.5582], ["Mn", "2a", 0.361, 0, 0.1905], ["Mn", "2a", 0.7627, 0, 0.3547], ["Ge", "2a", 0.4268, 0, 0.6178], ["Si", "2a", 0.7077, 0, 0.9451], ["C", "2a", 0.5618, 0, 0.2762]], "relaxed_in": "r²SCAN", "starting_structure": "a calculated one from the Open Quantum Materials Database"}, "ground_state": {"method": "r²SCAN", "program": "our DFT code", "energy_above_hull_meV_per_atom": 24, "magnetic_order": "ferrimagnetic"}, "run_times": {"this_property": ["Our DFT code, r²SCAN single point with Bader charges (7 atoms, 882 k-points, spin-polarised): 86 s on 16 vCPUs (AMD EPYC)."]}}